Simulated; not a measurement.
{"material": "V₃Pd on Ge(111)", "family": "metallic compounds on silicon and germanium", "design": {"semiconductor": "Ge", "face": "(111)", "contact": "V3Pd"}, "name": "V₃Pd on Ge(111)", "semiconductor": "Ge", "semiconductor_face": "(111)", "contact": "V3Pd", "contact_structure": "relaxed from COD 1523039", "contact_space_group": "Pm-3n", "spin": "none, so any magnetic order is left out", "terminating_element": null, "segregated_element": null, "method": "Periodic cells of alternating semiconductor and contact, each with two interfaces and its own orientation of the contact, which takes the strain. The learned potential PET-MAD chose each cell's endings and arrangement. Our DFT code then relaxed all but the semiconductor's middle in r²SCAN (PAW, 480 eV). A barrier joins r²SCAN's Fermi level to the bulk's HSE06 band edges through the electrostatic potential in that middle, with spin–orbit coupling in the valence edge. It and the interface energy are means of the cell's two interfaces. The interface energy is against the bulk semiconductor and the strained contact, whose strain energy is the learned potential's, at the chemical potentials given, which are in the middle of any range that is left free, and against the pure element for any added atoms. That with no reservoir has each cell at the potentials that favour it least, of those that the two crystals allow. A relaxation has settled once its forces are under 0.12 eV/Å and the next step promises under 0.03 eV, or once they are under 0.35 eV/Å and two steps have gained under 0.03 eV.", "check_against_measurements": {"summary": "This method failed its comparison with measurements on such contacts. Against published barriers of 12 compound contacts on Si and Ge, half of them sputtered nitrides and most with one reading, it was 0.30 eV off (root mean square). The difference between two contacts was 0.36 eV off, which is worse than the 0.26 eV of predicting none, and had the right sign in only 7 of 18 pairs that differ by 0.2 eV or more. Three of the nitrides, including the worst miss, had an amorphous layer at the interface, which the calculation lacks, but it fails without them too. SiGe and interface energies are unchecked. So these values are this method's, and aren't known to be a real contact's.", "properties": {}}, "known_limit": "In the comparison with measurements, six of the seven contacts on Ge whose electron barriers were calculated under 0.35 eV measure 0.49 to 0.60 eV. So a low calculated electron barrier on Ge, or a high one for holes, is probably not a real contact's.", "notes": ["with one cell, the barrier is that of the arrangement found, and another search could give a different one", "every interface is clean and at 0 K; the search lets the outer 3 to 4 Å of each crystal mix, which for a reactive metal can take up most or all of the contact, as that may be only 11 Å thick", "the search is short and can miss the lowest arrangement, and the barriers have no image lowering or band bending", "the k-mesh is shifted to leave out the zone's centre, so states at a band's very edge aren't sampled; a negative barrier means that the Fermi level lies in the band, and its size is rough", "VASP supplied the band edges' small steps from the k-mesh to the true extrema, and the spin–orbit shift"], "caution": "Some of these results are doubtful; see the notes after them.", "electron_barrier_eV": 0.28, "hole_barrier_eV": 0.38, "hse06_band_gap_eV": 0.65, "interface_energy_J_per_m2": 0.14, "interface_energy_with_no_reservoir_J_per_m2": 0.3, "values_are": "means over the cells", "cells_without_a_result": 0, "barrier_standard_error_eV": 0.14, "barrier_standard_error_is": "from the 0.14 eV by which such a contact's cells usually scatter", "chemical_potentials_against_the_elements_eV": {"Ge": 0.0, "V": -0.09, "Pd": -0.28}, "cells": [{"contact_face": "(111)", "contact_strains_percent": [2.8, 2.8], "area_angstrom2": 41.8, "formula": "Ge42Pd13V30", "electron_barrier_eV": 0.28, "hole_barrier_eV": 0.38, "interface_energy_J_per_m2": 0.14, "depth_of_the_deepest_atom_whose_bonding_differs_from_the_bulks_angstrom": 4.1, "k_mesh": [4, 4, 1], "largest_force_eV_per_angstrom": 0.119, "relaxation_settled": true, "thickest_mixed_layer_angstrom": 0.8, "contact_atoms": 43, "contact_atoms_over_3.6_angstrom_from_the_semiconductors": 25, "structure_from_the_learned_potential": {"lattice_angstrom": [[0.0, 6.951, 0.0], [-6.02, -3.476, 0.0], [1.99, 1.181, 36.797]], "species": ["Pd", "V", "V", "V", "Pd", "V", "V", "V", "Pd", "Ge", "Ge", "Ge", "Pd", "Ge", "Ge", "Ge", "Ge", "Ge", "Ge", "Ge", "Ge", "Ge", "Ge", "Ge", "Ge", "Ge", "Ge", "Ge", "Ge", "Ge", "Ge", "Ge", "Ge", "Ge", "Ge", "Ge", "Ge", "Ge", "Ge", "Ge", "Ge", "Ge", "Ge", "Ge", "Ge", "Ge", "Ge", "Ge", "Ge", "Pd", "Ge", "Ge", "Ge", "Pd", "V", "V", "V", "Pd", "V", "V", "V", "Pd", "V", "V", "V", "Pd", "V", "V", "V", "Pd", "V", "V", "V", "Pd", "V", "V", "V", "Pd", "V", "V", "V", "Pd", "V", "V", "V"], "cartesian_positions_angstrom": [[-1.998, 1.169, -14.473], [-2.452, 3.721, -13.754], [-3.981, -0.498, -13.75], [-5.58, -3.188, -13.753], [-6.016, 1.172, -12.687], [-3.484, 2.046, -12.491], [-0.494, 2.015, -12.492], [-2.018, -0.554, -12.488], [-4.008, -2.307, -11.828], [-1.843, 3.711, -11.145], [-4.283, 0.033, -11.143], [-5.9, 3.239, -11.14], [-2.003, 1.174, -10.371], [-4.04, 0.01, -8.662], [-1.976, 3.502, -8.662], [-6.007, 3.442, -8.657], [-4.008, 4.635, -7.823], [-2.002, 1.16, -7.784], [-6.013, 1.158, -7.77], [-2.007, 1.158, -5.325], [-4.013, -2.317, -5.325], [0.0, 4.634, -5.325], [0.0, 2.317, -4.506], [-2.007, 5.793, -4.506], [-4.013, 2.317, -4.506], [0.0, 2.317, -2.048], [-2.007, -1.158, -2.048], [-4.013, 2.317, -2.048], [-4.013, 0.0, -1.229], [0.0, 6.951, -1.229], [-2.007, 3.476, -1.229], [-4.013, 0.0, 1.229], [0.0, 0.0, 1.229], [-2.007, 3.476, 1.229], [-2.007, 1.158, 2.048], [-4.013, 4.634, 2.048], [0.0, 4.634, 2.048], [-2.007, 1.158, 4.506], [-4.013, -2.317, 4.506], [0.0, 4.634, 4.506], [0.0, 2.317, 5.325], [-2.007, 5.793, 5.325], [-4.013, 2.317, 5.325], [-2.011, 5.79, 7.768], [-6.028, -1.163, 7.789], [-4.019, 2.315, 7.824], [-3.985, -0.012, 8.656], [-0.032, 6.922, 8.659], [-2.025, 3.51, 8.662], [-6.032, -1.125, 10.377], [-0.171, 6.747, 11.14], [-3.746, 0.002, 11.14], [-2.139, 3.757, 11.144], [-4.022, 2.343, 11.828], [-4.543, -2.01, 12.484], [-1.507, 1.496, 12.485], [-6.014, 0.596, 12.486], [-2.019, -1.129, 12.694], [-5.577, 3.273, 13.746], [-2.442, 3.23, 13.749], [-4.043, 0.538, 13.752], [-6.026, -1.129, 14.472], [-3.473, -1.977, 14.974], [-0.552, 4.981, 14.973], [-2.015, 0.557, 14.975], [-4.022, 2.347, 15.702], [-4.51, -0.238, 16.411], [-1.538, 3.215, 16.41], [-6.01, -2.886, 16.414], [-2.014, -1.128, 17.06], [-5.542, 1.474, 17.721], [-2.504, 1.467, 17.721], [-4.015, 4.103, 17.725], [-6.03, -1.126, 18.396], [-0.491, -0.252, 19.072], [-3.533, -0.244, 19.071], [-2.016, 4.069, 19.076], [-4.021, 2.349, 19.739], [-1.523, 1.457, 20.381], [-4.501, -1.994, 20.382], [-6.04, 0.63, 20.384], [-2.016, -1.125, 21.091], [-2.562, 3.197, 21.822], [-5.482, 3.192, 21.821], [-4.016, 0.664, 21.824]]}, "structure_relaxed_in_r2scan": {"lattice_angstrom": [[0.0, 6.951, 0.0], [-6.02, -3.476, 0.0], [2.003, 1.152, 36.727]], "species": ["Pd", "V", "V", "V", "Pd", "V", "V", "V", "Pd", "Ge", "Ge", "Ge", "Pd", "Ge", "Ge", "Ge", "Ge", "Ge", "Ge", "Ge", "Ge", "Ge", "Ge", "Ge", "Ge", "Ge", "Ge", "Ge", "Ge", "Ge", "Ge", "Ge", "Ge", "Ge", "Ge", "Ge", "Ge", "Ge", "Ge", "Ge", "Ge", "Ge", "Ge", "Ge", "Ge", "Ge", "Ge", "Ge", "Ge", "Pd", "Ge", "Ge", "Ge", "Pd", "V", "V", "V", "Pd", "V", "V", "V", "Pd", "V", "V", "V", "Pd", "V", "V", "V", "Pd", "V", "V", "V", "Pd", "V", "V", "V", "Pd", "V", "V", "V", "Pd", "V", "V", "V"], "cartesian_positions_angstrom": [[-2.011, 1.201, -14.442], [-2.444, 3.769, -13.715], [-4.035, -0.486, -13.725], [-5.585, -3.2, -13.714], [-6.014, 1.183, -12.665], [-3.484, 2.074, -12.454], [-0.469, 2.017, -12.437], [-2.034, -0.562, -12.487], [-4.011, -2.302, -11.78], [-1.828, 3.738, -11.125], [-4.289, 0.038, -11.124], [-5.895, 3.229, -11.124], [-2.006, 1.17, -10.337], [-4.073, 0.002, -8.638], [-1.997, 3.501, -8.641], [-6.019, 3.43, -8.64], [-4.019, 4.626, -7.823], [-2.014, 1.143, -7.779], [-6.03, 1.145, -7.762], [-2.007, 1.158, -5.325], [-4.013, -2.317, -5.325], [0.0, 4.634, -5.325], [0.0, 2.317, -4.506], [-2.007, 5.793, -4.506], [-4.013, 2.317, -4.506], [0.0, 2.317, -2.048], [-2.007, -1.158, -2.048], [-4.013, 2.317, -2.048], [-4.013, 0.0, -1.229], [0.0, 6.951, -1.229], [-2.007, 3.476, -1.229], [-4.013, 0.0, 1.229], [0.0, 0.0, 1.229], [-2.007, 3.476, 1.229], [-2.007, 1.158, 2.048], [-4.013, 4.634, 2.048], [0.0, 4.634, 2.048], [-2.007, 1.158, 4.506], [-4.013, -2.317, 4.506], [0.0, 4.634, 4.506], [0.0, 2.317, 5.325], [-2.007, 5.793, 5.325], [-4.013, 2.317, 5.325], [-1.997, 5.802, 7.765], [-6.009, -1.152, 7.783], [-4.007, 2.323, 7.826], [-3.953, -0.003, 8.645], [-0.01, 6.922, 8.644], [-2.005, 3.52, 8.648], [-6.028, -1.098, 10.346], [-0.184, 6.744, 11.13], [-3.737, 0.014, 11.136], [-2.136, 3.771, 11.137], [-4.021, 2.354, 11.794], [-4.549, -2.024, 12.461], [-1.535, 1.508, 12.451], [-5.996, 0.614, 12.503], [-2.017, -1.134, 12.679], [-5.589, 3.238, 13.726], [-2.447, 3.253, 13.729], [-3.996, 0.54, 13.738], [-6.018, -1.147, 14.458], [-3.488, -1.981, 14.92], [-0.527, 4.935, 14.923], [-1.985, 0.571, 14.932], [-4.015, 2.331, 15.673], [-4.506, -0.247, 16.389], [-1.554, 3.219, 16.392], [-6.008, -2.895, 16.378], [-2.006, -1.127, 17.044], [-5.537, 1.476, 17.708], [-2.494, 1.457, 17.714], [-4.016, 4.106, 17.714], [-6.024, -1.134, 18.371], [-0.491, -0.269, 19.036], [-3.534, -0.25, 19.029], [-2.011, 4.054, 19.028], [-4.022, 2.335, 19.699], [-1.52, 1.455, 20.355], [-4.475, -2.01, 20.349], [-6.04, 0.627, 20.366], [-2.013, -1.125, 21.069], [-2.541, 3.187, 21.822], [-5.5, 3.223, 21.82], [-4.042, 0.635, 21.808]]}}], "notes_on_the_results": {"notes": ["at electron barriers under 0.28 eV the Fermi level is inside r²SCAN's own conduction band, whose electrons may hold the barrier up", "the search could add or remove atoms at the chemical potentials given, as if from a reservoir, and the interface energy includes what that gained; had the two crystals been their only source, with pure elements left over, the same cells would give 0.30 J/m², or less if those elements reacted in turn"]}, "run_times": ["structure search with the learned potential PET-MAD, 2 runs (85 to 161 atoms): 554 to 894 s each on 16 vCPUs (AMD EPYC).", "r²SCAN relaxation in our DFT code (85 atoms): 147 s on 16 vCPUs (Intel Xeon).", "r²SCAN single point in our DFT code (85 atoms): 370 s on 16 vCPUs (Intel Xeon)."]}